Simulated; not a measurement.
{"formula": "InGa2N3", "space_group": "Cmc2_1", "property": "lattice thermal conductivity", "of": {"temperature_K": 300}, "method": {"name": "the phonons' Boltzmann equation with three-phonon, four-phonon and isotope scattering, and wave-like tunnelling between branches, on forces from r²SCAN", "program": "The DFT code, phono3py 4.13 and FourPhonon 1.3, with our own scripts for the force constants", "known_error": "In our test of r²SCAN near 300 K on 44 crystals that are bonded in three dimensions, it lay typically 13% above single crystals' measured values and 50% above polycrystals', and one in ten was off by a factor of 2."}, "notes": ["In and Ga are ordered here on sites with like surroundings, over which a real sample may mix them at random. The conductivity is the ordered model's. Scattering by disorder is left out, so the disordered alloy's may be several times lower, above all where it mixes unlike masses.", "The conductivity is a mean over directions, for the perfect lattice as it is at 0 K, whether or not that survives to this temperature.", "The force constants were fitted to the forces in 118 randomly displaced supercells, with Born charges found by perturbation theory with r²SCAN.", "The strongest bonds set the cubic forces' share, which says little of a loosely held atom.", "The carriers' medians are weighted by the heat that each mode carries, and that of the free path needn't be the product of the other two. These medians follow whichever modes still carry the heat, so more scattering can raise them.", "Branches are counted from the lowest at each wavevector.", "The phonons' mesh has 810 wavevectors, and a listed mode's share of the heat is that of all its equivalent wavevectors together. The modes nearest Γ also stand for the longer waves that the mesh misses, so their shares, and those of the lowest frequencies, depend on the mesh.", "The grains' walls are taken to scatter every phonon. The values by axis within one grain have the bulk crystal's tunnelling.", "Wavevectors q are in the reciprocal axes of the conventional cell.", "The remaining notes are on the crystal's structure and ground state.", "The gap in r²SCAN is typically 20 to 30% too narrow, by our tests."], "values": {"conductivity_W_per_m_K": 66, "conductivity_by_axis_W_per_m_K": {"a": 63, "b": 67, "c": 69}, "isotopically_pure_conductivity_W_per_m_K": 70, "conductivity_in_100_nm_grains_W_per_m_K": 21, "conductivity_by_axis_within_one_100_nm_grain_W_per_m_K": {"a": 18, "b": 20, "c": 24}, "frequency_below_which_heat_is_carried_in_100_nm_grains_cm-1": {"50%": 132, "90%": 230}, "percent_of_heat_by_the_lowest_three_branches_in_100_nm_grains": 42, "lattice_thermal_diffusivity_mm2_per_s": 28, "isochoric_heat_capacity_MJ_per_m3_K": 2.4, "heat_carriers": {"median_free_path_nm": 440, "median_speed_km_per_s": 3.4, "median_lifetime_ps": 95, "percent_of_heat_capacity_that_carries_half_the_heat": 0.85}, "frequency_below_which_heat_is_carried_cm-1": {"50%": 72, "90%": 195}, "percent_of_heat_by_frequency_cm-1": {"0 to 50": 29, "50 to 75": 22, "75 to 100": 17, "100 to 125": 8, "125 to 150": 4, "150 to 175": 4, "175 to 200": 6, "200 to 225": 5, "over 225": 5}, "percent_of_heat_by_branch": {"1": 24, "2": 24, "3": 27, "4": 2, "5": 2, "6": 2, "7 to 36": 20}, "modes_that_carry_the_most_heat": [{"branch": 3, "at": "q = (0, 1/9, 0)", "equivalent_wavevectors": 2, "frequency_cm-1": 44, "speed_km_per_s": 6.7, "lifetime_ps": 370, "percent_of_heat": 3.0}, {"branch": 3, "at": "q = (1/5, 1/9, 1/9)", "equivalent_wavevectors": 8, "frequency_cm-1": 76, "speed_km_per_s": 6.3, "lifetime_ps": 120, "percent_of_heat": 2.7}, {"branch": 3, "at": "q = (1/5, 0, 0)", "equivalent_wavevectors": 2, "frequency_cm-1": 46, "speed_km_per_s": 6.8, "lifetime_ps": 290, "percent_of_heat": 2.5}, {"branch": 3, "at": "q = (1/5, 1/9, 0)", "equivalent_wavevectors": 4, "frequency_cm-1": 63, "speed_km_per_s": 6.6, "lifetime_ps": 180, "percent_of_heat": 2.4}, {"branch": 3, "at": "q = (0, 1/9, 1/9)", "equivalent_wavevectors": 4, "frequency_cm-1": 61, "speed_km_per_s": 6.3, "lifetime_ps": 180, "percent_of_heat": 2.3}, {"branch": 3, "at": "q = (1/5, 0, 1/9)", "equivalent_wavevectors": 4, "frequency_cm-1": 63, "speed_km_per_s": 6.3, "lifetime_ps": 160, "percent_of_heat": 2.2}, {"branch": 2, "at": "q = (1/5, 1/9, 1/9)", "equivalent_wavevectors": 8, "frequency_cm-1": 43, "speed_km_per_s": 3.8, "lifetime_ps": 200, "percent_of_heat": 1.7}, {"branch": 1, "at": "q = (1/5, 1/9, 1/9)", "equivalent_wavevectors": 8, "frequency_cm-1": 41, "speed_km_per_s": 3.5, "lifetime_ps": 220, "percent_of_heat": 1.6}], "heat_capacity_weighted_anharmonic_linewidth_percent_of_frequency": 0.26, "cubic_forces_at_classical_thermal_displacements_percent_of_harmonic": 15, "four_phonon_percent_of_heat_carrying_phonons_scattering": 4, "tunnelling_percent_of_conductivity": 0}, "structure": {"cell": {"a": 9.919, "b": 5.72, "c": 5.335}, "sites": [["In", "4a", 0, 0.1751, 0], ["Ga", "8b", 0.1705, 0.3366, 0.4968], ["N", "4a", 0, 0.1926, 0.5935], ["N", "8b", 0.1804, 0.3467, 0.1304]], "relaxed_in": "r²SCAN", "starting_structure": "a calculated one from the Materials Project"}, "ground_state": {"method": "r²SCAN", "program": "dft", "energy_above_hull_meV_per_atom": 12, "magnetic_order": "none"}, "notes_on_the_results": {"notes": ["The conductivity would be 4% higher without four-phonon scattering, and 2% lower in the relaxation-time approximation.", "Our own correction for the longest sound waves, which phono3py's mesh samples poorly, gives 14% of the conductivity.", "By the fitted force constants, the lowest optical mode at Γ is 114 cm⁻¹, moving the atoms mostly along a, with 65% of its kinetic energy on In and 26% on Ga; and the lowest mode of the waves that double the cell, at q = (0, 0, 1/2), is 88 cm⁻¹, moving the atoms mostly along b, with 61% of its kinetic energy on In, 28% on Ga and 10% on N.", "A separate calculation of its harmonic spectrum, by frozen waves, found no imaginary mode at its own wavevectors."]}, "run_times": {"this_property": ["Drawing of randomly displaced supercells: 2 s on 4 vCPUs (AMD EPYC).", "r²SCAN single point, 66 runs: from 11 s (48 atoms, 9 k-points) to 64 s (36 atoms, 18 k-points) on 4 vCPUs, summing to 31 min.", "r²SCAN single point, 56 runs: from 5 s (48 atoms, 12 k-points) to 31 s (48 atoms, 18 k-points) on 16 vCPUs, summing to 12 min.", "r²SCAN DFPT permittivity and Born charges with their ground state (12 atoms, 144 k-points, 576-point k-mesh for the density and further k-points of its own for the field's response): 9.1 min on 4 vCPUs (Intel Xeon Platinum 8488C).", "phono3py and FourPhonon, phonon Boltzmann transport with three-phonon scattering and randomly sampled four-phonon processes, after a fit of force constants to given forces (12 atoms, 810 three-phonon q-points): 3.8 min on 16 vCPUs (AMD EPYC).", "Together these used 6.9 vCPU-hours."]}}